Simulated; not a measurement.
{"formula": "LiF3", "space_group": "R-3m", "property": "spin–orbit splittings at the band edges", "method": {"name": "r²SCAN with spin–orbit coupling", "program": "dft", "known_error": "In our tests on 11 semiconductors with no atom heavier than tellurium, r²SCAN's split-off energies were typically 5% under the measured ones (in Carrier and Wei, arXiv:cond-mat/0403409), while its gaps are usually too narrow, and its spin splittings have had only one test against measurement (Sakano et al., arXiv:1205.3005)."}, "notes": ["The bands, and so the gap, were made self-consistent with spin–orbit coupling, with no atom moved.", "The crystal has an inversion, which with time reversal keeps every level twofold, so no band's spins are split.", "Coordinates of k are in the reciprocal axes of the conventional cell.", "The remaining notes are on the crystal's structure and ground state.", "DFT overbinds the F₃⁻ ion. In our test of the free ion, F⁻ and F₂ bind by 1.03 eV in CCSD(T), but by 1.76 in r²SCAN and 1.24 in HSE06. So a crystal that holds it can seem more stable than it is, by about that difference for each ion. In our tests on three salts of Br₃⁻ and I₃⁻, which are measured from the solid halogens, r²SCAN and HSE06 differed by under 0.1 eV, against 0.6 to 0.7 for those of F₃⁻.", "The gap of a halide in r²SCAN is typically 25 to 35% too narrow, by our tests."], "structure": {"cell": {"a": 3.082, "c": 15.765}, "sites": [["Li", "3a", 0, 0, 0], ["F", "3b", 0, 0, 0.5], ["F", "6c", 0, 0, 0.3927]], "relaxed_in": "r²SCAN", "starting_structure": "a calculated one from the Alexandria database"}, "values": {"r²SCAN_gap_without_the_coupling_eV": 2.53, "r²SCAN_gap_with_the_coupling_eV": 2.52, "valence_top_at": "Γ", "conduction_bottom_at": "zone-boundary point k = (0, 0, 1.5)", "valence_spin_splitting_meV": 0, "valence_spin_splitting_coefficient_α_eV_Å": 0, "conduction_spin_splitting_meV": 0, "conduction_spin_splitting_coefficient_α_eV_Å": 0}, "ground_state": {"method": "r²SCAN", "program": "dft", "energy_above_hull_meV_per_atom": 102, "magnetic_order": "none"}, "notes_on_the_results": {"notes": ["Without the coupling, neither edge is a threefold level that lies clear of the other bands, so no split-off energy is given."]}, "run_times": {"this_property": ["r²SCAN+SOC single point with band energies (4 atoms, 256 k-points, with a search for the band edges over many further k-points): 8 s on 4 vCPUs (Intel Xeon)."]}}